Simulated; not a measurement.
{"formula": "Y6Al7", "space_group": "R-3m", "property": "relaxed structure and formation energy", "method": {"name": "r²SCAN", "program": "dft", "known_error": "On alloys and other crystals with few anions or none in our tests, it missed measured formation enthalpies by 0.05 eV per atom and volumes by 1.5% on average. Its competing phases and elements may have used any of our builds. Put on one zero, their energies agreed within 0.13 meV per atom in nine of ten, but about one magnetic run in fifty ended in another state."}, "notes": ["A learned potential took the relaxation's first steps, and DFT finished it. No distortion of lower symmetry was looked for, except any that an order of spins or orbitals brings, so the crystal may be unstable against one.", "The hull is built from a list of measured and predicted phases of these elements, in the same method. Most of those were relaxed by a learned potential and then loosely by DFT, which in a few left the potential's cell as it was.", "In our tests the cohesive energies of 22 transition metals missed by 0.4 eV per atom on average, and a compound carries its elements' errors in proportion.", "The states at the Fermi level are averaged over about 0.1 eV.", "A label such as Y1 counts that element's sites, in the structure's order.", "The formation energy is relative to hcp Y (ferromagnetic in r²SCAN, unlike the real metal; the moments lower that metal by about 40 meV per Y atom) and fcc Al.", "Our list of phases has no other structure of this formula, so none was compared."], "caution": "Some of these results are doubtful; see the notes after them.", "structure": {"cell": {"a": 5.68, "c": 31.392}, "sites": [["Y", "6c", 0, 0, 0.1647], ["Y", "6c", 0, 0, 0.351], ["Y", "6c", 0, 0, 0.4491], ["Al", "3a", 0, 0, 0], ["Al", "18h", 0.1643, 0.8357, 0.7384]], "relaxed_in": "r²SCAN", "before_relaxation": {"source": "a calculated one from the Alexandria database", "space_group": "R-3m", "cell": {"a": 5.679, "c": 31.604}, "sites": [["Y", "6c", 0, 0, 0.1647], ["Y", "6c", 0, 0, 0.3509], ["Y", "6c", 0, 0, 0.4497], ["Al", "3a", 0, 0, 0], ["Al", "18h", 0.1641, 0.8359, 0.7384]]}}, "values": {"formation_energy_eV_per_atom": -0.436, "energy_above_hull_meV_per_atom": 67, "cohesive_energy_eV_per_atom": 4.27, "band_gap_eV": 0.0, "states_at_fermi_level_per_eV_per_atom": 0.61, "unenhanced_sommerfeld_coefficient_mJ_per_K2_per_mol_of_atoms": 1.44, "density_g_per_cm3": 4.1, "volume_Å3_per_atom": 22.49, "magnetic_order": "ferromagnetic", "kind_of_order_is_decided_in_this_method": false, "net_moment_μB_per_formula_unit": 1.23, "dimensions_of_bonding": 3, "is_polar": false, "nearest_neighbours_Å": {"Al–Al": 2.8, "Y–Y": 3.08}, "neighbours": {"Y1": "9 Y (3 at 3.28, 3 at 3.62 and 3 at 3.67 Å) and 6 Al (3 at 3.36 and 3 at 3.44 Å)", "Y2": "4 Y (1 at 3.08 and 3 at 3.46 Å) and 12 Al (3 at 3.24, 6 at 3.31 and 3 at 3.33 Å)", "Y3": "8 Y (2 at 3.08 to 3.20 and 6 at 3.62 to 3.67 Å) and 6 Al at 3.16 Å", "Al1": "6 Al at 2.80 Å and 6 Y at 3.33 Å [icosahedron]", "Al2": "5 Al (3 at 2.80 and 2 at 2.88 Å) and 7 Y at 3.16 to 3.44 Å [icosahedron]"}, "lowest_mixture_of_other_formulas": [{"formula": "YAl", "space_group": "Pbcm", "share_of_atoms": 0.769, "formation_energy_eV_per_atom": -0.479, "structure_is_by_analogy": true}, {"formula": "YAl2", "space_group": "Fd-3m", "share_of_atoms": 0.231, "formation_energy_eV_per_atom": -0.581, "structure_is_from": "the Materials Project"}], "energy_above_that_mixture_meV_per_atom": 67}, "notes_on_the_results": {"notes": ["The relaxed crystal is itself among the listed phases, one from Alexandria.", "The magnetic order is undecided, since a rougher run with opposed spins, which are slight within the atomic spheres, ended near or below parallel spins and wasn't followed up. DFT often gives a metal weak moments that the real one lacks, so this one's may not be real."]}, "run_times": {"relaxation_and_ground_state": ["The learned potential PET-MAD, first guess at the structure, which DFT may not use (13 atoms): 13 s on 4 vCPUs (AMD EPYC).", "r²SCAN single point, 8 runs (13 atoms): from 6 s (108 k-points, light settings) to 43 s (108 k-points, spin-polarised, light settings) on 4 vCPUs (AMD EPYC), summing to 2.4 min.", "r²SCAN single point, 4 runs: from 5 s (13 atoms, 196 k-points, spin-polarised, light settings) to 15 s (13 atoms, 392 k-points, spin-polarised) on 16 vCPUs (AMD EPYC), summing to 39 s.", "r²SCAN relaxation (13 atoms, 196 k-points, spin-polarised, 6 steps): 17 s on 16 vCPUs (AMD EPYC).", "r²SCAN single point with band energies (13 atoms, 392 k-points, bands at 98 k-points, spin-polarised): 22 s on 16 vCPUs (AMD EPYC).", "Together these used 31 vCPU-minutes."]}}